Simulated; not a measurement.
{"formula": "Mg3AgAu12", "space_group": "P4/mmm", "property": "Bader charges", "method": {"name": "r²SCAN, with Bader's analysis of the density", "program": "our DFT code", "known_error": "In our tests on over 100 crystals, our DFT code's and VASP's mean charges of an element differed by 0.01 e in the median, and by about 0.3 e at most, in perchlorates, where our DFT code's match a calculation with all the electrons."}, "notes": ["Sites are numbered by element in the order of the structure's list, and are given only where an element's atoms differ by 0.05 e or more.", "A Bader charge is not an oxidation state: in a salt it's usually smaller, and in an alloy it also counts how the atoms share the space.", "Our own script averages the atoms' charges, and gives any maximum of the density on a bond between two like atoms of a non-metal or metalloid to those atoms.", "Electrons between the atoms, as in an electride, count as an atom's unless the density has a maximum there.", "The values leave out spin–orbit coupling."], "structure": {"cell": {"a": 4.116, "c": 16.361}, "sites": [["Mg", "1a", 0, 0, 0], ["Mg", "2g", 0, 0, 0.2507], ["Ag", "1b", 0, 0, 0.5], ["Au", "1c", 0.5, 0.5, 0], ["Au", "1d", 0.5, 0.5, 0.5], ["Au", "2h", 0.5, 0.5, 0.2488], ["Au", "4i", 0, 0.5, 0.1246], ["Au", "4i", 0, 0.5, 0.3728]], "relaxed_in": "r²SCAN", "starting_structure": "a calculated one from the Alexandria database"}, "values": {"mean_charges_e": {"Mg": 1.65, "Ag": 0.27, "Au": -0.44}, "charges_of_unlike_sites_e": {"Au1": -0.54, "Au2": -0.13, "Au3": -0.51, "Au4": -0.55, "Au5": -0.34}, "mean_basin_volumes_Å3": {"Mg": 5.6, "Ag": 15.4, "Au": 20.4}}, "ground_state": {"method": "r²SCAN", "program": "our DFT code", "energy_above_hull_meV_per_atom": 12, "magnetic_order": "none"}, "run_times": {"this_property": ["Our DFT code, r²SCAN single point with Bader charges (16 atoms, 768 k-points): 31 s on 16 vCPUs (Intel Xeon)."]}}